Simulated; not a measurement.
{"formula": "Li2CaNbF8", "space_group": "I-4", "property": "band gap", "method": {"name": "HSE06, without phonons or spin–orbit coupling", "program": "dft", "known_error": "In our one test on a magnet of a 4d or 5d metal HSE06's gap was about 2 eV wider than the measured one, and in 44 magnetic insulators of 3d metals it missed by 0.7 eV on average."}, "notes": ["The least direct gap is taken within one spin.", "Excitations within a partly filled d shell can absorb light far below this gap.", "An atomic sphere holds only a third to three quarters of a 4d or 5d ion's spin.", "Coordinates of k are in the reciprocal axes of the conventional cell.", "The remaining notes are on the crystal's structure and ground state.", "r²SCAN can choose the wrong magnetic order, or give one to a crystal that really has none."], "caution": "The crystal's structure or ground state is in some doubt; see the notes after the results.", "structure": {"cell": {"a": 5.092, "c": 10.363}, "sites": [["Li", "2a", 0, 0, 0], ["Li", "2c", 0, 0.5, 0.25], ["Ca", "2b", 0, 0, 0.5], ["Nb", "2d", 0, 0.5, 0.75], ["F", "8g", 0.1415, 0.2923, 0.9093], ["F", "8g", 0.1846, 0.7826, 0.3234]], "relaxed_in": "r²SCAN", "starting_structure": "a calculated one from the Open Quantum Materials Database"}, "values": {"band_gap_eV": 3.21, "gap_type": "indirect", "valence_top_at": "Γ", "conduction_bottom_at": "zone-boundary point k = (0.5, 0.5, 0)", "least_direct_gap_eV": 3.24, "least_direct_gap_at": "zone-boundary point k = (0.5, 0.5, 0)", "sizes_of_the_largest_moments_within_atomic_spheres_μB": {"Nb": 0.56}}, "ground_state": {"method": "r²SCAN", "program": "dft", "energy_above_hull_meV_per_atom": 0, "band_gap_eV": 1.62, "magnetic_order": "ferromagnetic", "kind_of_order_is_decided_in_this_method": false}, "notes_on_the_results": {"notes": ["Both edges belong to the majority spin.", "The remaining notes are on the crystal's structure and ground state.", "The magnetic order is undecided, since the lowest states are too close to rank with confidence.", "The gap depends on the order: in r²SCAN and on the same k-points, another state, with opposed spins and no net moment, has a gap that is 0.09 eV wider."]}, "run_times": {"this_property": ["HSE06 single point (12 atoms, 4×4×4 k-mesh, spin-polarised): 17 s on 16 vCPUs (Intel Xeon)."]}}